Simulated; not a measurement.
{"formula": "BaSrGa4O8", "space_group": "Imm2", "property": "electronic permittivity and Born charges", "method": {"name": "HSE06 perturbation theory, with the ions held, on the structure from r²SCAN", "program": "dft", "known_error": "In our tests of HSE06 on 19 crystals without moments, the electronic permittivity was typically 2% from the measured one, and at worst 35% too low."}, "notes": ["The indices and the reflectance, at normal incidence, hold well below the gap and above the vibrations, and the polarisability is by Clausius and Mossotti's relation. A single permittivity is a mean over directions, and the single index and the reflectance follow from the mean electronic permittivity. The principal indices are listed lowest first, and the birefringence is their spread.", "Tensors have x along a and y in the plane of a and b, and a Born tensor is that of the atom at its site's listed position, with a row for each direction of the field. An element's sites are numbered in the structure's order.", "The structure's stability wasn't tested in HSE06.", "The remaining notes are on the crystal's structure and ground state.", "The gap in r²SCAN is typically 20 to 30% too narrow, by our tests."], "structure": {"cell": {"a": 8.446, "b": 9.281, "c": 5.239}, "sites": [["Ba", "2a", 0, 0, 0], ["Sr", "2b", 0, 0.5, 0.4354], ["Ga", "8e", 0.2068, 0.3324, 0.9613], ["O", "4c", 0.2026, 0, 0.5822], ["O", "4d", 0, 0.3223, 0.0701], ["O", "8e", 0.2131, 0.3319, 0.6098]], "relaxed_in": "r²SCAN", "starting_structure": "a calculated one, made by putting other elements into a structure from the Materials Project or the Crystallography Open Database and relaxing it with the learned potential PET-OMat"}, "values": {"electronic_permittivity": 3.11, "refractive_index": 1.76, "principal_refractive_indices": [1.743, 1.767, 1.783], "birefringence": 0.04, "reflectance_below_the_gap": 0.076, "electronic_polarisability_Å3_per_formula_unit": 20.3, "electronic_permittivity_tensor": [[3.04, 0, 0], [0, 3.18, 0], [0, 0, 3.12]], "born_charges_e": [{"site": "Ba", "mean": 2.68, "tensor": [[3.02, 0, 0], [0, 2.64, 0], [0, 0, 2.38]]}, {"site": "Sr", "mean": 2.47, "tensor": [[2.46, 0, 0], [0, 2.51, 0], [0, 0, 2.44]]}, {"site": "Ga", "mean": 2.68, "tensor": [[2.51, -0.06, -0.32], [0.07, 2.76, 0.15], [0.02, -0.21, 2.76]]}, {"site": "O1", "mean": -1.98, "tensor": [[-1.7, 0, 0.25], [0, -2.42, 0], [0.25, 0, -1.81]]}, {"site": "O2", "mean": -2.0, "tensor": [[-2.7, 0, 0], [0, -1.74, -0.22], [0, -0.12, -1.57]]}, {"site": "O3", "mean": -1.98, "tensor": [[-1.68, 0.33, 0.26], [0.25, -1.97, -0.25], [0.15, -0.21, -2.27]]}]}, "ground_state": {"method": "r²SCAN", "program": "dft", "energy_above_hull_meV_per_atom": 0, "magnetic_order": "none"}, "run_times": {"this_property": ["HSE06 single point (14 atoms, 3×3×3 k-mesh): 13 s on 16 vCPUs (AMD EPYC).", "HSE06 DFPT permittivity and Born charges with their ground state (14 atoms, 3×3×3 k-mesh, further k-points of its own for the field's response): 58 s on 16 vCPUs (AMD EPYC).", "Together these used 19 vCPU-minutes."]}}